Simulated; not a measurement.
{"formula": "MnC10H8O6·3H2O", "space_group": "P-1", "property": "a calculation that gave no result", "of": {"calculation": "magnetocrystalline anisotropy", "settings": {"functional": "r2SCAN", "self-consistent": false}}, "method": {"name": "magnetocrystalline anisotropy, for the crystal as relaxed in r²SCAN+rVV10", "program": "dft"}, "notes": ["The remaining notes are on the crystal's structure and ground state.", "Without a U, the gap in r²SCAN+rVV10 of a compound with moments on an open d shell can be several times too narrow.", "r²SCAN+rVV10 can choose the wrong magnetic order, or give one to a crystal that really has none."], "structure": {"cell": {"a": 4.747, "b": 5.528, "c": 22.382, "alpha": 86.47, "beta": 85.23, "gamma": 86.29}, "sites": [["Mn", "1a", 0, 0, 0], ["Mn", "1f", 0.5, 0, 0.5], ["H", "2i", 0.004, 0.5167, 0.3338], ["H", "2i", 0.0455, 0.3037, 0.5064], ["H", "2i", 0.1093, 0.8924, 0.8489], ["H", "2i", 0.0944, 0.9633, 0.4164], ["H", "2i", 0.1477, 0.2189, 0.7675], ["H", "2i", 0.148, 0.4803, 0.2318], ["H", "2i", 0.1557, 0.6041, 0.1183], ["H", "2i", 0.2323, 0.6225, 0.7099], ["H", "2i", 0.2233, 0.5295, 0.9574], ["H", "2i", 0.2886, 0.3937, 0.4574], ["H", "2i", 0.303, 0.7739, 0.172], ["H", "2i", 0.325, 0.7387, 0.4116], ["H", "2i", 0.432, 0.7335, 0.9611], ["H", "2i", 0.4651, 0.8036, 0.3136], ["C", "2i", 0.1088, 0.648, 0.6706], ["C", "2i", 0.278, 0.885, 0.8132], ["C", "2i", 0.3105, 0.6851, 0.6151], ["C", "2i", 0.2866, 0.1452, 0.2782], ["C", "2i", 0.3018, 0.0654, 0.7676], ["C", "2i", 0.3024, 0.3284, 0.2323], ["C", "2i", 0.3523, 0.6715, 0.1317], ["C", "2i", 0.479, 0.6892, 0.8131], ["C", "2i", 0.4738, 0.8466, 0.0828], ["C", "2i", 0.482, 0.9456, 0.2781], ["O", "2i", 0.0851, 0.1469, 0.3248], ["O", "2i", 0.2428, 0.8501, 0.5764], ["O", "2i", 0.2461, 0.3323, 0.4994], ["O", "2i", 0.253, 0.6726, 0.979], ["O", "2i", 0.2262, 0.8545, 0.4384], ["O", "2i", 0.2753, 0.1984, 0.9384], ["O", "2i", 0.3149, 0.0276, 0.0671], ["O", "2i", 0.4399, 0.5199, 0.8591], ["O", "2i", 0.4694, 0.4533, 0.3884]], "relaxed_in": "r²SCAN+rVV10", "starting_structure": "a measured one from the Crystallography Open Database"}, "ground_state": {"method": "r²SCAN+rVV10", "program": "dft", "energy_above_hull_meV_per_atom": 166, "magnetic_order": "antiferromagnetic"}, "notes_on_the_results": {"notes": ["The anisotropy is not settled, since the spins' response to spin–orbit coupling comes out unstable. An unstable response may be the method's fault, or the calculated collinear order may be no minimum.", "The remaining notes are on the crystal's structure and ground state.", "Its volume ends 7% smaller than in the measured structure from which it began. The calculation leaves out thermal and zero-point expansion."]}, "run_times": {"this_calculation": ["r²SCAN single point with force-theorem magnetic anisotropy, stopped by an error, 2 runs (136 atoms, 12 k-points, spin-polarised): 6.5 to 6.9 min each on 16 vCPUs (AMD EPYC).", "r²SCAN single point with force-theorem magnetic anisotropy, stopped by an error (136 atoms, 12 k-points, spin-polarised): 5.4 min on 32 vCPUs (AMD EPYC).", "Together these used 6.4 vCPU-hours."]}}